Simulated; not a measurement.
{"formula": "Bi4SbS7", "space_group": "Cm", "property": "electric field gradients and quadrupole couplings", "method": {"name": "r²SCAN+rVV10", "program": "dft", "known_error": "In our tests on 74 crystals, 83 quadrupole couplings of various elements lay typically 10% from the measured ones, and within 25% four times in five, though small ones can be far off."}, "notes": ["The gradients are for atoms at rest. Vzz is the tensor's principal value of largest size. A coupling is the size of eQVzz/h, for the isotope's tabulated quadrupole moment Q (Stone, IAEA, INDC(NDS)-0833, 2021, and for Bi arXiv:2503.19488). A site's number counts its element's sites in the structure's order. The gradients are calculated with harder PAW data than usual, which can change the gradients at elements other than Bi by about a tenth.", "Spin–orbit coupling is left out, which can move the gradients at and beside Bi and Sb. In our tests it moved some heavy elements' by next to nothing, and Bi's in Bi₂Se₃ by over half."], "caution": "Some of these results are doubtful; see the notes after them.", "structure": {"cell": {"a": 13.025, "b": 4.12, "c": 11.749, "beta": 104.81}, "sites": [["Bi", "2a", 0, 0, 0], ["Bi", "2a", 0.1114, 0, 0.4412], ["Bi", "2a", 0.3122, 0, 0.1821], ["Bi", "2a", 0.6869, 0, 0.8253], ["Sb", "2a", 0.8709, 0, 0.5625], ["S", "2a", 0.0463, 0, 0.7834], ["S", "2a", 0.2692, 0, 0.645], ["S", "2a", 0.344, 0, 0.9601], ["S", "2a", 0.4949, 0, 0.5039], ["S", "2a", 0.6564, 0, 0.0486], ["S", "2a", 0.7351, 0, 0.3633], ["S", "2a", 0.9538, 0, 0.2198]], "relaxed_in": "r²SCAN+rVV10", "starting_structure": "a calculated one from the Alexandria database"}, "values": {"sites": {"Bi1": {"Vzz_1e21_V_per_m2": -17.6, "asymmetry": 0.17, "Vzz_axis": "at 69° to its shortest bond (to S)", "isotope": "209Bi", "quadrupole_coupling_size_MHz": 180, "highest_NQR_line_MHz": 29.9}, "Bi2": {"Vzz_1e21_V_per_m2": -14.6, "asymmetry": 0.67, "Vzz_axis": "at 90° to its shortest bond (to S)", "isotope": "209Bi", "quadrupole_coupling_size_MHz": 149, "highest_NQR_line_MHz": 23.8}, "Bi3": {"Vzz_1e21_V_per_m2": -15.4, "asymmetry": 0.48, "Vzz_axis": "along a", "isotope": "209Bi", "quadrupole_coupling_size_MHz": 157, "highest_NQR_line_MHz": 25.6}, "Bi4": {"Vzz_1e21_V_per_m2": -18.9, "asymmetry": 0.09, "Vzz_axis": "at 54° to its shortest bond (to S)", "isotope": "209Bi", "quadrupole_coupling_size_MHz": 193, "highest_NQR_line_MHz": 32.2}, "Sb": {"Vzz_1e21_V_per_m2": 8.65, "asymmetry": 0.49, "isotope": "121Sb", "quadrupole_coupling_size_MHz": 114, "highest_NQR_line_MHz": 32.7}, "S1": {"Vzz_1e21_V_per_m2": -4.38, "asymmetry": 0.76, "isotope": "33S", "quadrupole_coupling_size_MHz": 7.35, "highest_NQR_line_MHz": 4.02}, "S2": {"Vzz_1e21_V_per_m2": 3.27, "asymmetry": 0.77, "isotope": "33S", "quadrupole_coupling_size_MHz": 5.49, "highest_NQR_line_MHz": 3.0}, "S3": {"Vzz_1e21_V_per_m2": -0.96, "asymmetry": 0.71, "isotope": "33S", "quadrupole_coupling_size_MHz": 1.61, "highest_NQR_line_MHz": 0.871}, "S4": {"Vzz_1e21_V_per_m2": -13.2, "asymmetry": 0.25, "isotope": "33S", "quadrupole_coupling_size_MHz": 22.1, "highest_NQR_line_MHz": 11.2}, "S5": {"Vzz_1e21_V_per_m2": -0.93, "asymmetry": 0.5, "isotope": "33S", "quadrupole_coupling_size_MHz": 1.56, "highest_NQR_line_MHz": 0.813}, "S6": {"Vzz_1e21_V_per_m2": 4.48, "asymmetry": 0.14, "isotope": "33S", "quadrupole_coupling_size_MHz": 7.51, "highest_NQR_line_MHz": 3.77}, "S7": {"Vzz_1e21_V_per_m2": -4.36, "asymmetry": 0.54, "isotope": "33S", "quadrupole_coupling_size_MHz": 7.31, "highest_NQR_line_MHz": 3.83}}}, "ground_state": {"method": "r²SCAN+rVV10", "program": "dft", "energy_above_hull_meV_per_atom": 87, "magnetic_order": "none"}, "notes_on_the_results": {"notes": ["At Bi1, a coarser mesh of k-points changes the gradient by 8%.", "At Bi2, a coarser mesh of k-points changes the gradient by 5%.", "By Löwdin's projections, Bi1's p orbital along the axis of Vzz holds 0.80 electrons, and the two across it 0.73 each on average; Bi3's p orbital along the axis of Vzz holds 0.77 electrons, and the two across it 0.72 each on average; Bi4's p orbital along the axis of Vzz holds 0.79 electrons, and the two across it 0.72 each on average. These counts move charge from anions to cations, so they compare only between sites with like neighbours, and to about 0.03 electron. In our tests an imbalance of under 0.2 electron followed the gradient poorly.", "At Sb, S1, S2, S3, S4, S5, S6 and S7, a coarser mesh of k-points may change the gradient by up to a quarter, or by 0.04 × 10²¹ V/m² where it is small.", "The remaining notes are on the crystal's structure and ground state.", "The ground state's Fermi level lies about 0.7 eV above a gap of about 0.7 eV, with 1 electron between them for every 12 atoms."]}, "run_times": {"this_property": ["r²SCAN+rVV10 single point with electric field gradients, 2 runs (12 atoms, 800 eV cutoff): 63 s (400 k-points) and 2.0 min (750 k-points) on 16 vCPUs (AMD EPYC).", "r²SCAN+rVV10 single point (12 atoms, 400 k-points): 36 s on 16 vCPUs (AMD EPYC).", "Together these used 58 vCPU-minutes."]}}